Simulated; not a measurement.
{"formula": "YRuB4", "space_group": "Pbam", "property": "Bader charges", "method": {"name": "r²SCAN, with Bader's analysis of the density", "program": "our DFT code", "known_error": "In our tests on over 100 crystals, our DFT code's and VASP's mean charges of an element differed by 0.01 e in the median, and by about 0.3 e at most, in perchlorates, where our DFT code's match a calculation with all the electrons."}, "notes": ["A Bader charge is not an oxidation state: in a salt it's usually smaller, and in an alloy it also counts how the atoms share the space.", "Our own script averages the atoms' charges, and gives any maximum of the density on a bond between two like atoms of a non-metal or metalloid to those atoms.", "Electrons between the atoms, as in an electride, count as an atom's unless the density has a maximum there."], "values": {"mean_charges_e": {"Y": 1.81, "Ru": 0.03, "B": -0.46}, "mean_basin_volumes_Å3": {"Y": 12.4, "Ru": 14.1, "B": 8.6}}, "structure": {"cell": {"a": 5.948, "b": 11.507, "c": 3.554}, "sites": [["Y", "4g", 0.1283, 0.15, 0], ["Ru", "4g", 0.1399, 0.4075, 0], ["B", "4h", 0.0243, 0.6913, 0.5], ["B", "4h", 0.1118, 0.5465, 0.5], ["B", "4h", 0.1368, 0.9698, 0.5], ["B", "4h", 0.2119, 0.8148, 0.5]], "relaxed_in": "r²SCAN", "starting_structure": "a calculated one from the Materials Project"}, "ground_state": {"method": "r²SCAN", "program": "our DFT code", "energy_above_hull_meV_per_atom": 0, "magnetic_order": "none"}, "run_times": {"this_property": ["Our DFT code, r²SCAN single point with Bader charges (24 atoms, 360 k-points): 26 s on 16 vCPUs (AMD EPYC)."]}}